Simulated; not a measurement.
{"formula": "ZrCu2Al5", "space_group": "I4/mmm", "property": "relaxed structure and formation energy", "method": {"name": "r²SCAN", "program": "dft", "known_error": "On alloys and other crystals with few anions or none in our tests, it missed measured formation enthalpies by 0.05 eV per atom and volumes by 1.5% on average. Its competing phases and elements may have used any of our builds. Put on one zero, their energies agreed within 0.13 meV per atom in nine of ten, but about one magnetic run in fifty ended in another state."}, "notes": ["A learned potential took the relaxation's first steps, and DFT finished it. No distortion of lower symmetry was looked for, except any that an order of spins or orbitals brings, so the crystal may be unstable against one.", "The hull is built from a list of measured and predicted phases of these elements, in the same method. Most of those were relaxed by a learned potential and then loosely by DFT, which in a few left the potential's cell as it was.", "In our tests the cohesive energies of 22 transition metals missed by 0.4 eV per atom on average, and a compound carries its elements' errors in proportion.", "The states at the Fermi level are averaged over about 0.1 eV.", "A label such as Al1 counts that element's sites, in the structure's order.", "The formation energy is relative to ω-Zr (lower in r²SCAN than its usual form), fcc Cu and fcc Al.", "Our list of phases has no other structure of this formula, so none was compared."], "structure": {"cell": {"a": 4.077, "c": 14.454}, "sites": [["Zr", "2a", 0, 0, 0], ["Cu", "4e", 0, 0, 0.2434], ["Al", "2b", 0, 0, 0.5], ["Al", "8g", 0, 0.5, 0.1442]], "relaxed_in": "r²SCAN", "before_relaxation": {"source": "a calculated one, made by putting other elements into a structure from the Materials Project or the Crystallography Open Database and relaxing it with the learned potential PET-OMat", "space_group": "I4/mmm", "cell": {"a": 4.074, "c": 14.786}, "sites": [["Zr", "2a", 0, 0, 0], ["Cu", "4e", 0, 0, 0.2442], ["Al", "2b", 0, 0, 0.5], ["Al", "8g", 0, 0.5, 0.1429]]}}, "values": {"formation_energy_eV_per_atom": -0.372, "energy_above_hull_meV_per_atom": 19, "cohesive_energy_eV_per_atom": 4.3, "band_gap_eV": 0.0, "states_at_fermi_level_per_eV_per_atom": 0.24, "unenhanced_sommerfeld_coefficient_mJ_per_K2_per_mol_of_atoms": 0.56, "density_g_per_cm3": 4.88, "volume_Å3_per_atom": 15.02, "magnetic_order": "none", "dimensions_of_bonding": 3, "is_polar": false, "nearest_neighbours_Å": {"Cu–Al": 2.49, "Zr–Al": 2.88}, "neighbours": {"Zr": "12 Al (4 at 2.88 and 8 at 2.92 Å) [cuboctahedron]", "Cu": "8 Al (4 at 2.49 and 4 at 2.61 Å) and 4 Cu at 2.89 Å [distorted cuboctahedron]", "Al1": "4 Zr at 2.88 Å and 8 Al at 2.92 Å [cuboctahedron]", "Al2": "4 Cu (2 at 2.49 and 2 at 2.61 Å), 6 Al (4 at 2.88 and 2 at 2.92 Å) and 2 Zr at 2.92 Å"}, "shortest_distances_of_other_pairs_Å": {"Zr–Cu": 3.52}, "lowest_mixture_of_other_formulas": [{"formula": "ZrAl3", "space_group": "I4/mmm", "share_of_atoms": 0.389, "formation_energy_eV_per_atom": -0.525, "structure_is_from": "the Materials Project"}, {"formula": "ZrCu6Al6", "space_group": "Immm", "share_of_atoms": 0.361, "formation_energy_eV_per_atom": -0.373, "structure_is_from": "Alexandria"}, {"formula": "CuAl2", "space_group": "Fm-3m", "share_of_atoms": 0.25, "formation_energy_eV_per_atom": -0.211, "structure_is_from": "the Materials Project"}], "energy_above_that_mixture_meV_per_atom": 19}, "notes_on_the_results": {"notes": ["The relaxed crystal is itself among the listed phases, one from Alexandria.", "No lower state came from starting with parallel or opposed spins."]}, "run_times": {"relaxation_and_ground_state": ["The learned potential PET-MAD, first guess at the structure, which DFT may not use (8 atoms): 10 s on 4 vCPUs (Intel Xeon).", "r²SCAN single point, 8 runs: from 4 s (8 atoms, 288 k-points, spin-polarised, light settings) to 40 s (16 atoms, 144 k-points, spin-polarised, light settings) on 4 vCPUs, summing to 1.7 min.", "r²SCAN single point (16 atoms, 144 k-points, spin-polarised, light settings): 9 s on 16 vCPUs (AMD EPYC).", "r²SCAN relaxation, 2 runs (8 atoms): 7 s (800 k-points, 4 steps) and 11 s (400 k-points, 5 steps) on 4 vCPUs.", "r²SCAN single point with band energies (8 atoms, 400 k-points, bands at 172 k-points): 9 s on 4 vCPUs (AMD EPYC).", "Together these used 12 vCPU-minutes."]}}